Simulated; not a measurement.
{"material": "amorphous Hf₈₄Al₉Zr₇ oxide", "family": "amorphous high-κ oxides", "design": {"base": "Hf", "second": "Zr", "second_percent": 7, "third": "Al", "third_percent": 9, "fourth": null, "fourth_percent": 0, "nitrogen": 0}, "nominal_atomic_percent": {"Al": 3.05, "Hf": 28.43, "O": 66.16, "Zr": 2.37}, "method": "One cell of this glass, which learned potentials quenched from the melt and DFT then relaxed. One cell's values scatter about the glass's. Springs kept the hot anions from pairing. So fast a quench leaves more disorder than a real glass has, and the composition may really crystallise or unmix. VASP then calculated the cells in r²SCAN+rVV10 at one k-point, without spin. A cell counts as relaxed if no force is over 0.15 eV/Å. A learned potential proposes how the ions follow a strain or a field, and directions in which it slides are pinned. That can leave one cell's modulus a fifth too high. The moduli are Voigt's averages, an upper bound. Neighbours are counted within 1.32 times the cation's usual distance to its three nearest anions, and their means are over the cations. The mean bond length averages each kind of bond's median. The formation energy is from the elements' crystals and molecules, whose runs had their own cutoff and k-meshes, with no correction. The electrons' responses are plain r²SCAN's. The spectrum is of independent electrons on a finer mesh, with the empty bands raised by HSE06's shift. Tauc's line is fitted where α is 30,000 to 200,000 per cm, and no gap is given where it ends well below the cells' lowest transitions. The index is at 633 nm, from ε∞ in a finite field, with that spectrum's dispersion.", "check_against_measurements": {"summary": "Against measurements on dense films and bulk glasses of oxides and oxynitrides, this method's mean error, and its root-mean-square error in a change, were: density 1% low and 5% (45 cases); Young's modulus 18% low and 21% (29 cases); index 1% high and 3% (34 cases); dielectric constant κ 3% low and 37% (76 cases); Tauc gap 13% low and 23% (31 cases, and 1 with no value). Over amorphous materials of all sorts, they were 1% high and 2% for 50 bond lengths, and 1% high and 13% for 53 coordination numbers. No formation energy or thermal conductivity was compared.", "properties": {"density": {"bar": "met", "least_change_taken_as_resolved": "12%"}, "Young's modulus": {"bar": "missed, with an error in a change of 21% (23% among films), against a bar of 11% and 64% for predicting no change", "least_change_taken_as_resolved": "26%"}, "refractive index": {"bar": "missed, with an error in a change of 4.1% among films, against a bar of 3.5% and 19% for predicting no change", "least_change_taken_as_resolved": "7%"}, "dielectric constant κ": {"bar": "missed, with an error in a change of 37% (45% among films), against a bar of 15% and 90% for predicting no change", "least_change_taken_as_resolved": "57%"}, "Tauc gap": {"bar": "missed, with an error in a change of 23%, against a bar of 9% and 39% for predicting no change", "least_change_taken_as_resolved": "26%"}, "mean bond length": {"bar": "missed, with an error in a change of 2.7% among films, against a bar of 2% and 22% for predicting no change", "least_change_taken_as_resolved": "4%"}, "mean coordination number": {"bar": "missed, with an error in a change of 13% (15% among films), against a bar of 10% and 69% for predicting no change", "least_change_taken_as_resolved": "17%"}}}, "atoms_in_the_cell": {"Al": 2, "Hf": 29, "O": 67, "Zr": 3}, "density_g_per_cm3": 8.979, "youngs_modulus_gpa": 150.332, "mean_coordination": 6.235, "mean_bond_length_angstrom": 2.091, "formation_energy_ev_per_atom": -3.7, "static_dielectric_constant": 21.282, "refractive_index": 2.098, "tauc_gap_ev": 5.307, "bulk_modulus_gpa": 133.261, "shear_modulus_gpa": 57.292, "electronic_dielectric_constant": 4.272, "hse06_gap_between_levels_at_gamma_ev": 5.271, "failures": [], "structure_from_the_learned_potential": {"cubic_cell_side_angstrom": 10.695, "positions_angstrom": {"Al": [[4.503, 8.953, 2.617], [6.815, 0.303, 7.669]], "Hf": [[9.874, 3.518, 10.028], [4.757, 5.584, 6.043], [9.13, 8.875, 7.377], [2.856, 7.542, 7.696], [4.157, 5.222, 2.749], [5.952, 8.103, 8.808], [7.447, 7.841, 1.198], [6.943, 4.781, 0.173], [10.029, 0.259, 4.975], [8.785, 1.996, 2.225], [3.12, 2.446, 5.409], [6.984, 1.549, 4.879], [7.486, 8.914, 4.332], [2.465, 9.878, 5.278], [10.465, 5.479, 1.92], [3.672, 0.343, 8.228], [0.447, 1.438, 7.792], [4.082, 1.231, 2.615], [10.694, 8.71, 2.459], [9.287, 10.375, 10.24], [1.44, 6.127, 4.768], [1.386, 2.848, 2.794], [2.899, 6.971, 0.278], [5.964, 0.443, 0.22], [5.738, 3.187, 8.103], [8.124, 5.69, 7.552], [10.0, 3.761, 5.441], [0.041, 7.456, 9.825], [1.393, 4.54, 7.9]], "O": [[4.725, 7.419, 7.01], [3.423, 6.057, 4.432], [5.399, 9.924, 8.07], [4.54, 3.568, 6.396], [3.969, 2.386, 8.73], [4.011, 9.301, 4.271], [4.172, 7.368, 9.475], [10.563, 3.349, 1.39], [6.337, 9.095, 10.653], [7.506, 2.95, 3.397], [1.947, 8.618, 10.111], [7.528, 6.975, 4.687], [9.967, 1.478, 9.618], [1.322, 3.517, 4.765], [6.955, 6.683, 10.174], [4.052, 0.014, 10.235], [0.849, 7.208, 1.128], [2.377, 1.858, 1.168], [3.88, 7.32, 1.946], [1.084, 0.742, 5.934], [5.107, 1.68, 4.286], [7.412, 7.636, 7.47], [3.04, 9.918, 1.91], [10.285, 3.412, 7.808], [6.156, 5.174, 7.515], [6.435, 1.423, 9.174], [1.843, 7.834, 5.785], [10.48, 1.62, 3.289], [8.189, 0.359, 3.687], [3.51, 3.338, 3.127], [0.298, 5.388, 6.288], [1.807, 0.69, 9.058], [8.742, 8.72, 2.675], [9.711, 0.164, 7.053], [7.925, 9.947, 8.664], [9.083, 2.036, 5.505], [9.623, 4.532, 3.622], [8.258, 4.713, 5.841], [1.677, 6.351, 9.048], [9.163, 8.347, 0.2], [3.35, 5.01, 0.705], [6.021, 5.179, 1.915], [8.027, 0.578, 0.885], [9.723, 6.944, 8.097], [5.448, 10.535, 2.139], [8.368, 6.052, 1.874], [0.14, 10.242, 0.984], [2.662, 9.488, 7.381], [6.214, 8.251, 2.771], [1.987, 2.796, 7.13], [8.226, 3.274, 0.65], [5.37, 4.098, 9.929], [10.468, 9.264, 8.888], [1.569, 4.994, 2.719], [7.016, 10.297, 5.886], [3.694, 0.747, 6.252], [1.438, 3.614, 9.722], [6.726, 1.93, 6.841], [0.769, 9.721, 3.947], [9.307, 8.999, 5.353], [4.969, 2.14, 0.96], [5.628, 4.982, 4.332], [2.867, 5.563, 6.907], [0.106, 6.967, 3.52], [8.114, 4.322, 9.049], [10.131, 5.504, 10.529], [2.463, 1.189, 3.853]], "Zr": [[3.449, 3.155, 10.546], [7.533, 5.25, 3.691], [2.095, 10.488, 0.282]]}}, "structure_relaxed_by_dft": {"cubic_cell_side_angstrom": 10.674, "positions_angstrom": {"Al": [[4.487, 8.925, 2.611], [6.812, 0.311, 7.665]], "Hf": [[9.848, 3.499, 9.996], [4.748, 5.582, 6.014], [9.108, 8.849, 7.365], [2.85, 7.528, 7.661], [4.148, 5.21, 2.739], [5.944, 8.074, 8.785], [7.431, 7.833, 1.199], [6.942, 4.779, 0.169], [9.999, 0.253, 4.977], [8.779, 2.001, 2.226], [3.133, 2.453, 5.397], [6.977, 1.552, 4.878], [7.458, 8.893, 4.328], [2.448, 9.867, 5.264], [10.441, 5.458, 1.901], [3.681, 0.343, 8.201], [0.451, 1.441, 7.786], [4.083, 1.224, 2.623], [10.664, 8.678, 2.438], [9.269, 10.352, 10.23], [1.434, 6.084, 4.75], [1.393, 2.839, 2.789], [2.89, 6.94, 0.27], [5.955, 0.445, 0.226], [5.754, 3.207, 8.093], [8.121, 5.672, 7.515], [9.983, 3.721, 5.406], [0.046, 7.439, 9.803], [1.377, 4.54, 7.87]], "O": [[4.718, 7.412, 6.983], [3.421, 6.061, 4.412], [5.4, 9.905, 8.056], [4.539, 3.581, 6.391], [3.985, 2.381, 8.697], [4.003, 9.291, 4.265], [4.153, 7.379, 9.449], [10.55, 3.324, 1.378], [6.332, 9.077, 10.637], [7.491, 2.944, 3.391], [1.926, 8.598, 10.109], [7.488, 6.95, 4.682], [9.955, 1.466, 9.6], [1.346, 3.561, 4.769], [6.961, 6.676, 10.135], [4.044, 0.027, 10.218], [0.855, 7.162, 1.121], [2.379, 1.855, 1.18], [3.868, 7.295, 1.942], [1.077, 0.75, 5.924], [5.091, 1.691, 4.295], [7.403, 7.618, 7.438], [3.035, 9.883, 1.902], [10.252, 3.412, 7.793], [6.15, 5.197, 7.498], [6.435, 1.431, 9.164], [1.834, 7.818, 5.762], [10.453, 1.679, 3.358], [8.184, 0.366, 3.677], [3.502, 3.328, 3.141], [0.262, 5.372, 6.27], [1.813, 0.688, 9.037], [8.707, 8.701, 2.681], [9.699, 0.151, 7.051], [7.911, 9.921, 8.661], [9.031, 2.015, 5.536], [9.61, 4.51, 3.598], [8.24, 4.676, 5.808], [1.682, 6.33, 9.027], [9.179, 8.329, 0.239], [3.328, 4.986, 0.704], [6.013, 5.195, 1.9], [8.01, 0.584, 0.884], [9.706, 6.921, 8.082], [5.447, 10.504, 2.138], [8.362, 6.04, 1.855], [0.132, 10.252, 1.005], [2.654, 9.471, 7.373], [6.188, 8.221, 2.767], [1.985, 2.789, 7.124], [8.213, 3.275, 0.663], [5.348, 4.105, 9.916], [10.444, 9.247, 8.883], [1.57, 4.983, 2.717], [7.016, 10.287, 5.882], [3.678, 0.743, 6.229], [1.426, 3.587, 9.687], [6.693, 1.928, 6.831], [0.749, 9.705, 3.93], [9.275, 8.97, 5.344], [4.966, 2.137, 0.975], [5.611, 4.951, 4.31], [2.841, 5.558, 6.857], [0.105, 6.948, 3.506], [8.066, 4.289, 9.011], [10.094, 5.482, 10.491], [2.45, 1.188, 3.85]], "Zr": [[3.449, 3.132, 10.507], [7.516, 5.231, 3.676], [2.085, 10.474, 0.28]]}}, "run_times": ["melt and quench on the learned potential PET-MAD-S 1.6 (with VASP's single points, to correct its pressure), 6 runs (100 to 103 atoms): 3,586 to 6,032 s each on 4 vCPUs (AMD EPYC, Intel Xeon).", "r²SCAN+rVV10 relaxation in VASP, 6 runs (100 to 103 atoms): 285 to 550 s each on 16 vCPUs (AMD EPYC, Intel Xeon).", "r²SCAN response to a field in VASP, 4 runs (100 to 101 atoms): 1,175 to 1,903 s each on 16 vCPUs (AMD EPYC, Intel Xeon).", "r²SCAN+rVV10 force constants in VASP, 4 runs (100 to 101 atoms): 643 to 826 s each on 16 vCPUs (AMD EPYC, Intel Xeon).", "r²SCAN+rVV10 elastic constants in VASP, 6 runs (100 to 103 atoms): 806 to 1,464 s each on 16 vCPUs (AMD EPYC, Intel Xeon).", "HSE06 levels in VASP, 4 runs (100 to 101 atoms): 207 to 321 s each on 16 vCPUs (AMD EPYC).", "r²SCAN optical spectrum in VASP, 4 runs (100 to 101 atoms): 555 to 875 s each on 16 vCPUs (AMD EPYC)."]}